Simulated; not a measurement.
{"formula": "Cu3V4O12", "space_group": "Im-3", "property": "orbital make-up of the electronic states", "method": {"name": "r²SCAN+U (U = 3 eV on Cu and 1 eV on V), with Löwdin's projections of the states", "program": "our DFT code", "known_error": "In our tests on eleven compounds of Cr to Ni, VASP's U, which acts on other orbitals than our DFT code's, gave the d states 1 to 9 points more of the valence edge, in one made the lowest empty state another band's, and moved the d states' centre up by up to 0.4 eV and the anion's p down by up to 0.6 in the five where those were compared, while another choice of orbitals often changes a share by 10 to 60% of itself."}, "notes": ["Our DFT code projects the states on free atoms' orbitals, made orthogonal by Löwdin's method, and our own script averages over energy, so counts and shares are approximate.", "A shell's centre is the mean energy of the middle 80% of its filled states, over all its element's atoms, and its marks are the means around their 10% and 90% points. Its count includes its share of the bonds, so a formally empty shell has one too.", "What a shell has below the lowest energy that is counted, as in the 2s bands of N, O and F, is left out, so its count can be short.", "Energies are from the Fermi level, and states are counted down to −12 eV. A shell may have gaps between its marks, so its centre is a mean and needn't be a level. Weight in a distant band can pull a mark far out, and the centre too.", "The U lowers the filled states of the shell that it acts on and raises the empty ones, so these figures depend on its size.", "Densities of states are of both spins, and are converged to about 5%, except beside narrow peaks and in dips. Those at the Fermi level are averaged over about 0.1 eV, so beside a steep edge they take in its tail.", "The rest of the states lies in shells that aren't named, such as most elements' outer s, or in no orbital, as between the atoms. Most metals' empty p shells aren't projected on, so their neighbours' counts and shares take in part of that weight.", "The remaining notes are on the crystal's structure and ground state.", "r²SCAN+U can choose the wrong magnetic order, or give one to a crystal that really has none."], "caution": "The crystal's structure or ground state is in some doubt; see the notes after the results.", "structure": {"cell": {"a": 7.189}, "sites": [["Cu", "6b", 0, 0.5, 0.5], ["V", "8c", 0.25, 0.25, 0.25], ["O", "24g", 0, 0.189, 0.3046]], "relaxed_in": "r²SCAN+U (U = 3 eV on Cu and 1 eV on V)", "starting_structure": "a calculated one from the Materials Project"}, "values": {"filled_shells": {"Cu 3d": {"electrons_per_atom": 9.3, "centre_eV": -3.8, "lower_mark_eV": -6.2, "upper_mark_eV": -1.9}, "V 3d": {"electrons_per_atom": 2.9, "centre_eV": -4.38, "lower_mark_eV": -6.7, "upper_mark_eV": -0.6}, "O 2p": {"electrons_per_atom": 4.9, "centre_eV": -4.17, "lower_mark_eV": -6.6, "upper_mark_eV": -1.7}}, "states_at_the_fermi_level_per_eV_per_atom": 0.21, "mean_states_per_eV_per_atom_in_ranges_from_the_fermi_level": {"−1.5 to 0 eV": 0.26, "−0.3 to 0 eV": 0.23, "0 to 0.3 eV": 0.21, "0 to 1.5 eV": 0.39}, "shares_at_the_fermi_level_percent": {"V 3d": 68, "Cu 3d": 16, "O 2p": 14, "the rest": 2}, "states_at_the_fermi_level_per_eV_per_atom_of_its_element": {"Cu 3d": 0.22, "V 3d": 0.68, "O 2p": 0.046}}, "ground_state": {"method": "r²SCAN+U", "program": "our DFT code", "energy_above_hull_meV_per_atom": 67, "magnetic_order": "ferrimagnetic"}, "notes_on_the_results": {"notes": ["Within 1.5 eV of the Fermi level the density of states, per eV and atom and averaged over about 0.1 eV, is highest (0.73) at the upper end of that range. Within 1.5 eV of the Fermi level it is lowest (0.006) at −0.65 eV.", "The remaining notes are on the crystal's structure and ground state.", "The electrons with a U may settle in several states, and this is the lowest that a search found in this cell.", "The crystal comes out as a metal with its U, which suits insulators: a U favours moments, and an order of charges or orbitals that would open a gap can be missed."]}, "run_times": {"this_property": ["Our DFT code, r²SCAN+U single point with density of states (19 atoms, 7×7×7 k-mesh, 13×13×13 k-mesh for the density of states, spin-polarised): 47 s on 16 vCPUs (AMD EPYC)."]}}